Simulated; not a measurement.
{"formula": "AgZn2AlS4", "space_group": "I-42m", "property": "dielectric response", "method": {"name": "r²SCAN perturbation theory, at 0 K", "program": "dft"}, "notes": ["The indices and the reflectance, at normal incidence, hold well below the gap and above the vibrations, and the polarisability is by Clausius and Mossotti's relation. A single permittivity is a mean over directions, and the single index and the reflectance follow from the mean electronic permittivity. The principal indices are listed lowest first, and the birefringence is their spread.", "Tensors have x along a and y in the plane of a and b, and a Born tensor is that of the atom at its site's listed position, with a row for each direction of the field.", "The listed frequencies are harmonic, at Γ and transverse, with each degenerate set given once. Stability away from Γ wasn't calculated.", "The static permittivity is for a cell that keeps its shape, so it leaves out any part from a piezoelectric strain.", "The remaining notes are on the crystal's structure and ground state.", "r²SCAN puts Cu's and Ag's filled d levels too high, so such a compound's gap is typically 0.6 to 1.1 eV too narrow, and can close."], "caution": "Some of these results are doubtful; see the notes after them.", "structure": {"cell": {"a": 5.538, "c": 10.63}, "sites": [["Ag", "2a", 0, 0, 0], ["Zn", "4d", 0, 0.5, 0.25], ["Al", "2b", 0, 0, 0.5], ["S", "8i", 0.2292, 0.2292, 0.3711]], "relaxed_in": "r²SCAN", "starting_structure": "a calculated one from the Alexandria database"}, "values": {"static_permittivity": 8.27, "electronic_permittivity": 5.4, "ionic_permittivity": 2.86, "refractive_index": 2.32, "principal_refractive_indices": [2.303, 2.335, 2.335], "birefringence": 0.032, "reflectance_below_the_gap": 0.159, "electronic_polarisability_Å3_per_formula_unit": 23.1, "static_permittivity_tensor": [[8.35, 0, 0], [0, 8.35, 0], [0, 0, 8.1]], "electronic_permittivity_tensor": [[5.45, 0, 0], [0, 5.45, 0], [0, 0, 5.3]], "born_charges_e": [{"site": "Ag", "mean": 0.9, "tensor": [[0.94, 0, 0], [0, 0.94, 0], [0, 0, 0.81]]}, {"site": "Zn", "mean": 2.08, "tensor": [[2.14, -0.02, 0], [0.02, 2.14, 0], [0, 0, 1.96]]}, {"site": "Al", "mean": 2.62, "tensor": [[2.5, 0, 0], [0, 2.5, 0], [0, 0, 2.85]]}, {"site": "S", "mean": -1.92, "tensor": [[-1.93, 0.09, 0.36], [0.09, -1.93, 0.36], [0.33, 0.33, -1.89]]}], "infrared_active_frequencies_cm-1": [58, 77, 133, 182, 231, 257, 270, 295, 431, 447], "permittivity_that_each_adds": [0.02, 0.0, 0.11, 0.56, 0.48, 0.19, 0.0, 0.79, 0.45, 0.26], "other_optical_frequencies_cm-1": [95, 277, 290, 313, 358], "highest_polar_longitudinal_frequency_cm-1": 483}, "ground_state": {"method": "r²SCAN", "program": "dft", "energy_above_hull_meV_per_atom": 13, "magnetic_order": "none"}, "notes_on_the_results": {"notes": ["The k-mesh may be coarse for the vibrations. It wasn't refined further, since a small error in their forces would change the static permittivity by under 4%.", "Of the 2.86 that the ions add to the mean permittivity, 0.79 comes from the vibration at 295 cm⁻¹ (kinetic energy 77% S and 17% Zn), 0.56 from that at 182 cm⁻¹ (38% S, 32% Zn, 16% Ag and 14% Al) and 0.48 from that at 231 cm⁻¹ (54% Zn and 37% S). The lowest vibration that adds 0.1 or more is at 133 cm⁻¹ (70% Zn, 17% S and 13% Al), and adds 0.11. The polar vibrations' mean frequency, weighted by what each adds and taken over inverse squares, is 244 cm⁻¹. That leaves out those under 133 cm⁻¹, which together add only 0.02.", "The lowest optical vibration's kinetic energy is 54% Ag, 31% Zn and 15% S, and the highest one's 59% Al and 41% S."], "on_the_method": {"known_error": "In our tests against measurements, in r²SCAN, electronic permittivities over 5, in transition metals' compounds, were typically 16% too high (12 crystals), and static ones under 20 in those compounds were 13% off (10, mostly measured at room temperature)."}}, "run_times": {"this_property": ["r²SCAN DFPT Γ-point phonons, permittivity and Born charges with their ground state (8 atoms, 5×5×5 k-mesh, further k-points of its own for the field's response): 22 s on 16 vCPUs (AMD EPYC)."]}}